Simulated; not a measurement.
{"formula": "Na4Cr3NpS8", "space_group": "R-3m", "property": "electric field gradients and quadrupole couplings", "method": {"name": "r²SCAN", "program": "dft", "known_error": "In our tests on 74 crystals, none a known magnet or with a U, 83 quadrupole couplings lay typically 10% from the measured ones, but small ones can be far off, and in four salts with nearly degenerate d orbitals Fe's Mössbauer splittings were mostly 1.6 to 3 times too large."}, "notes": ["The gradients are for atoms at rest. Vzz is the tensor's principal value of largest size. A coupling is the size of eQVzz/h, for the isotope's tabulated quadrupole moment Q (Stone, IAEA, INDC(NDS)-0833, 2021). A site's number counts its element's sites in the structure's order.", "Spin–orbit coupling is left out, which can move the gradients at and beside Np. In our tests it moved some heavy elements' by next to nothing, and Bi's in Bi₂Se₃ by over half.", "The gradients are those of the magnetic state, whose order, uneven filling of the orbitals or slight distortion can give a site a gradient or an asymmetry that the structure's symmetry forbids. Where it makes a site's atoms differ, the largest is given. An NQR line leaves out the hyperfine field of that order, which would split it.", "The remaining notes are on the crystal's structure and ground state.", "A partly filled 5f shell has several states in r²SCAN, and a calculation can end in one that is up to 0.1 eV per atom above the lowest, with another gap and another ranking of the magnetic orders.", "The ground state's moments on neptunium are the spins alone, without the orbital moments that spin–orbit coupling brings. The real moments on neptunium, and their order, may be quite different, or they may vanish.", "r²SCAN puts the filled 5f levels of neptunium too high and the empty ones too low, so the real gap may be much wider than r²SCAN's.", "r²SCAN can choose the wrong magnetic order, or give one to a crystal that really has none."], "caution": "The crystal's structure or ground state is in some doubt; see the notes after the results.", "values": {"sites": {"Na1": {"Vzz_1e21_V_per_m2": -0.72, "asymmetry": 0.0, "Vzz_axis": "along c", "isotope": "23Na", "quadrupole_coupling_size_MHz": 1.81, "highest_NQR_line_MHz": 0.904}, "Na2": {"Vzz_1e21_V_per_m2": -0.38, "asymmetry": 0.52, "Vzz_axis": "at 47° to its shortest bond (to S)", "isotope": "23Na", "quadrupole_coupling_size_MHz": 0.966, "highest_NQR_line_MHz": 0.504}, "Cr": {"Vzz_1e21_V_per_m2": -1.16, "asymmetry": 0.63, "isotope": "53Cr", "quadrupole_coupling_size_MHz": 4.22, "highest_NQR_line_MHz": 2.25}, "Np": {"Vzz_1e21_V_per_m2": null}, "S1": {"Vzz_1e21_V_per_m2": -2.13, "asymmetry": 0.0, "isotope": "33S", "quadrupole_coupling_size_MHz": 3.57, "highest_NQR_line_MHz": 1.79}, "S2": {"Vzz_1e21_V_per_m2": -7.94, "asymmetry": 0.15, "isotope": "33S", "quadrupole_coupling_size_MHz": 13.3, "highest_NQR_line_MHz": 6.69}}}, "structure": {"cell": {"a": 7.374, "c": 19.755}, "sites": [["Na", "3a", 0, 0, 0], ["Na", "9e", 0.5, 0, 0], ["Cr", "9d", 0.5, 0, 0.5], ["Np", "3b", 0, 0, 0.5], ["S", "6c", 0, 0, 0.2311], ["S", "18h", 0.1546, 0.8454, 0.0945]], "relaxed_in": "r²SCAN", "starting_structure": "a calculated one from the Alexandria database"}, "ground_state": {"method": "r²SCAN", "program": "dft", "energy_above_hull_meV_per_atom": 55, "magnetic_order": "antiferromagnetic", "kind_of_order_is_decided_in_this_method": false}, "notes_on_the_results": {"notes": ["In 10²¹ V/m², Vzz comes out as +6.09 (asymmetry 0.00) at Np. That isn't given as a value, since the f shell may be partly filled, and this calculation can't be relied on for which of its orbitals are filled.", "The remaining notes are on the crystal's structure and ground state.", "The magnetic order is undecided, since the lowest states are too close to rank with confidence.", "The gap depends on the order: in r²SCAN and on the same k-points, another state, with a net moment of 13.0 μB per formula unit, has no gap.", "The ground state's band edges weren't searched for again with spin–orbit coupling, so its gap with that may be too wide."]}, "run_times": {"this_property": ["r²SCAN single point with electric field gradients (32 atoms, 392 k-points, spin-polarised): 85 s on 16 vCPUs (Intel Xeon)."]}}